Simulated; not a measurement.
{"formula": "MnCuAu2", "space_group": "P4/mmm", "property": "magnetocrystalline anisotropy and orbital moments", "method": {"name": "r²SCAN with spin–orbit coupling, in the projected form, by second variation, summed by tetrahedra", "program": "dft", "known_error": "On 20 ferromagnetic metals in our tests, given their measured structures and orders, it had the measured easy direction for 16 and the anisotropy constant within a factor of two for 10, but another order can reverse its sign. r²SCAN has no unique form for spins that can tilt. On 60 random magnets with small cells, in the DFT code but with smearing, older PAW data and coarser k-meshes, the spin–orbit part in its multicollinear form, which we trust less, differed from the projected form's by a median of 21%, and had the other sign for 6. In the projected form, second variation came within 10% of self-consistent runs for 56 of the 58 of those that had both."}, "notes": ["With so heavy an element, second variation can be a third off a self-consistent result.", "The anisotropy is for 0 K, and includes the dipolar energy. We haven't tested the orbital moments against measurements.", "The remaining notes are on the crystal's structure and ground state.", "r²SCAN can give a metal moments that are too large, or that the real one lacks, and can choose the wrong order."], "structure": {"cell": {"a": 3.221, "c": 5.971}, "sites": [["Mn", "1a", 0, 0, 0], ["Cu", "1b", 0, 0, 0.5], ["Au", "2h", 0.5, 0.5, 0.2588]], "relaxed_in": "r²SCAN", "starting_structure": "a calculated one from the Alexandria database"}, "values": {"anisotropy_constant_MJ_per_m3": -5.08, "anisotropy_energy_meV_per_magnetic_atom": -2.0, "easy_plane_at_right_angles_to": "c", "direction_is_clear_of_the_k_point_error": true, "field_that_turns_it_out_of_the_plane_T": 16, "spin_magnetisation_T": 0.81, "orbital_moments_μB": {"spins along c": {"Mn": 0.014, "Au": 0.019}, "spins along a": {"Mn": -0.006, "Au": 0.024}}}, "ground_state": {"method": "r²SCAN", "program": "dft", "energy_above_hull_meV_per_atom": 23, "magnetic_order": "ferromagnetic"}, "notes_on_the_results": {"notes": ["Spin–orbit coupling is added to the collinear state by second variation. In r²SCAN the spin moments within atomic spheres are Mn 4.17, Au 0.05 μB.", "The spins lie in the plane at right angles to c. Along c they cost 1.97 meV per magnetic atom more, so K = −5.08 MJ/m³, to within about 0.21 from the k-points and how they are summed.", "In meV per magnetic atom, the energy along a less that along c is made of −1.87 from spin–orbit coupling in second variation with smearing, +0.00 from removing the smearing and −0.09 from the dipolar fields between the atoms (without a sample's shape). Half the change in each element's spin–orbit energy is Mn +0.20, Cu +0.02, Au −1.94. That splits what two elements cause together equally between them, and would add up to the first part if second order were exact.", "Orbital moments are means over a site's atoms, projected on orthogonalised (Löwdin) atomic orbitals, in second variation, and positive where parallel to the atom's spin.", "As a magnet it has no easy axis, and so no magnetic hardness.", "The dipolar part is summed over the spin density of the run without spin–orbit coupling. It leaves out each atom's field on itself, taking an atom to be all the points that lie nearest to it.", "In its projected form, r²SCAN sees the spin density only along the direction that is being tested, so a tilt of the spins away from that direction has no exchange field.", "The finest k-mesh has 15,552 points. The directions' energies are summed on it by tetrahedra, which have no smearing but converge more slowly with the k-mesh. The density, the spin and orbital moments and the elements' shares have a Gaussian smearing of 0.1 eV. The PAW data and the cutoff, of 528 eV, are the defaults of the DFT code."]}, "run_times": {"this_property": ["r²SCAN single point (4 atoms, 576 k-points, spin-polarised): 11 s on 4 vCPUs (Intel Xeon).", "NumPy and SciPy, dipolar sum over the spin density: 1 s on 4 vCPUs (Intel Xeon).", "r²SCAN single point with force-theorem magnetic anisotropy, continued from the converged state, 2 runs (4 atoms, 576 k-points, spin-polarised): 79 s (4,608-point k-mesh for the non-self-consistent bands) and 2.8 min (15,552-point k-mesh for the non-self-consistent bands) on 4 vCPUs (Intel Xeon).", "Together these used 17 vCPU-minutes."]}}